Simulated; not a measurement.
{"material": "amorphous W₄₆Ta₂₉N₁₅Co₁₀", "nominal_atomic_percent": {"Co": 10.0, "N": 15.0, "Ta": 29.0, "W": 46.0}, "how_its_cells_were_made": "The learned potential PET-OMat-S 1.0 cooled 6 melts of about 100 atoms (starting temperature 4500 K) at 98 to 99 K/ps, with its pressure corrected to DFT's, to 45% of their starting temperature, and then to 300 K in a few ps. VASP, in r²SCAN at one k-point, with collinear spin from a ferromagnetic start, then relaxed each glass's atoms and volume at 0 K. Springs keep nitrogen atoms from pairing while a cell is hot, so a real melt might lose that nitrogen as gas. So fast a quench leaves more disorder than a real glass has, and the composition may really crystallise or unmix.", "cell": "Number 1 of 5. One cell's values scatter about the glass's.", "atoms_in_the_cell": {"Co": 10, "N": 15, "Ta": 29, "W": 46}, "structure": {"method": "A learned potential's quench, relaxed in r²SCAN by VASP.", "cubic_cell_side_angstrom": 11.429, "positions_angstrom": {"Co": [[9.43, 8.19, 0.57], [9.56, 5.39, 3.41], [1.51, 10.76, 1.86], [3.57, 7.36, 4.64], [0.24, 10.78, 6.94], [11.0, 6.62, 1.83], [10.22, 2.48, 10.16], [2.53, 8.98, 3.25], [2.81, 2.86, 7.82], [4.2, 10.35, 1.71]], "N": [[4.99, 2.8, 5.44], [7.13, 4.03, 9.43], [10.37, 1.18, 0.43], [10.73, 5.82, 8.29], [5.67, 7.44, 1.99], [1.14, 4.03, 5.53], [2.15, 6.96, 7.58], [6.56, 10.13, 4.82], [3.03, 1.95, 3.27], [0.54, 3.34, 1.72], [11.03, 2.06, 8.39], [7.87, 8.11, 6.46], [2.68, 1.17, 10.74], [6.04, 10.39, 1.5], [5.06, 11.01, 10.15]], "Ta": [[2.63, 3.77, 2.0], [7.32, 4.45, 3.0], [0.43, 4.46, 3.6], [10.73, 5.04, 6.25], [0.91, 1.67, 0.46], [10.93, 9.05, 2.37], [9.08, 4.58, 9.2], [0.44, 3.96, 8.72], [0.03, 7.64, 7.32], [0.52, 4.88, 0.17], [2.86, 2.93, 5.15], [6.06, 9.36, 10.93], [6.14, 5.99, 0.62], [0.42, 2.19, 6.27], [3.39, 11.42, 4.05], [1.24, 0.95, 9.09], [2.67, 10.5, 10.99], [5.39, 8.79, 3.48], [3.83, 8.05, 0.96], [8.92, 9.37, 9.84], [4.69, 5.73, 3.04], [0.6, 7.18, 4.41], [5.87, 0.76, 0.36], [7.13, 2.2, 8.47], [8.52, 0.82, 11.1], [9.93, 3.07, 1.5], [9.17, 7.18, 4.98], [9.71, 0.34, 8.47], [2.27, 8.98, 6.29]], "W": [[5.13, 3.48, 0.93], [0.39, 9.7, 9.13], [7.73, 1.74, 2.5], [2.71, 3.26, 10.45], [7.95, 4.74, 6.07], [7.07, 2.4, 5.27], [0.93, 11.02, 4.5], [4.93, 1.18, 6.65], [5.97, 0.07, 3.37], [10.72, 9.34, 5.0], [5.06, 2.62, 3.38], [4.29, 7.27, 7.12], [6.34, 5.59, 8.09], [2.17, 5.68, 6.03], [6.43, 7.09, 5.4], [9.78, 0.52, 5.22], [4.36, 1.28, 9.21], [10.95, 10.61, 11.38], [1.04, 8.14, 0.24], [2.37, 7.88, 9.39], [3.31, 5.63, 0.03], [8.85, 6.84, 7.8], [9.22, 9.54, 7.05], [10.73, 6.85, 10.13], [5.1, 4.81, 5.74], [6.75, 10.99, 8.74], [3.22, 5.24, 8.58], [8.3, 9.71, 3.93], [3.95, 9.89, 8.61], [7.56, 3.49, 11.39], [6.59, 8.49, 8.02], [2.1, 6.46, 2.33], [5.17, 3.91, 9.82], [7.73, 7.01, 10.21], [10.15, 0.31, 2.42], [2.56, 0.3, 6.83], [4.92, 7.15, 9.82], [9.03, 5.59, 0.74], [9.36, 2.61, 7.08], [3.43, 1.27, 1.36], [0.84, 1.77, 3.31], [7.39, 11.4, 6.23], [9.55, 2.96, 4.24], [8.11, 10.23, 1.47], [7.76, 7.46, 2.43], [4.92, 9.84, 6.13]]}}, "density": {"method": "The volume that VASP's r²SCAN gave after the learned potential's quench.", "known_error": "Against 31 measured amorphous metals it was 3% high on average, and its root-mean-square error in a change was 9%.", "g_per_cm3": 16.1}}